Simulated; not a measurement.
{"formula": "Co2FeCl6", "space_group": "Ibam", "property": "Bader charges", "method": {"name": "r²SCAN+U+rVV10 (U = 2.3 eV on Co and 2.5 eV on Fe), with Bader's analysis of the density", "program": "our DFT code", "known_error": "In our tests on over 100 crystals, our DFT code's and VASP's mean charges of an element differed by 0.01 e in the median, and by about 0.3 e at most, in perchlorates, where our DFT code's match a calculation with all the electrons."}, "notes": ["A Bader charge is not an oxidation state: in a salt it's usually smaller, and in an alloy it also counts how the atoms share the space.", "Our own script averages the atoms' charges, and gives any maximum of the density on a bond between two like atoms of a non-metal or metalloid to those atoms.", "The remaining notes are on the crystal's structure and ground state.", "In our tests on five chlorides and bromides, the gap in r²SCAN with a U was up to 1.5 eV too narrow.", "r²SCAN+U+rVV10 can choose the wrong magnetic order, or give one to a crystal that really has none."], "caution": "The crystal's structure or ground state is in some doubt; see the notes after the results.", "structure": {"cell": {"a": 6.071, "b": 12.752, "c": 11.881}, "sites": [["Co", "8j", 0.1183, 0.1787, 0], ["Fe", "4a", 0, 0, 0.25], ["Cl", "8j", 0.2455, 0.348, 0], ["Cl", "16k", 0.2473, 0.3906, 0.3384]], "relaxed_in": "r²SCAN+U+rVV10 (U = 2.3 eV on Co and 2.5 eV on Fe)", "starting_structure": "a calculated one from the Alexandria database"}, "values": {"mean_charges_e": {"Co": 1.22, "Fe": 1.33, "Cl": -0.63}, "mean_basin_volumes_Å3": {"Co": 12.7, "Fe": 13.2, "Cl": 31.7}}, "ground_state": {"method": "r²SCAN+U+rVV10", "program": "our DFT code", "energy_above_hull_meV_per_atom": 93, "magnetic_order": "antiferromagnetic"}, "notes_on_the_results": {"notes": ["The remaining notes are on the crystal's structure and ground state.", "The crystal's relaxation moved far from the starting structure.", "The crystal's relaxation began in space group C2/c with 18 atoms in the primitive cell, and ended within 0.03 Å of the higher symmetry of space group Ibam."]}, "run_times": {"this_property": ["Our DFT code, r²SCAN+U+rVV10 single point with Bader charges (36 atoms, 48 k-points, spin-polarised): 85 s on 16 vCPUs (AMD EPYC)."]}}